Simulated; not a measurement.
{"formula": "Sr3YSn12", "space_group": "P4/mmm", "property": "relaxed structure and formation energy", "method": {"name": "r²SCAN", "program": "dft", "known_error": "On alloys and other crystals with few anions or none in our tests, it missed measured formation enthalpies by 0.05 eV per atom and volumes by 1.5% on average. Its competing phases and elements may have used any of our builds. Put on one zero, their energies agreed within 0.13 meV per atom in nine of ten, but about one magnetic run in fifty ended in another state."}, "notes": ["A learned potential took the relaxation's first steps, and DFT finished it. No distortion of lower symmetry was looked for, except any that an order of spins or orbitals brings, so the crystal may be unstable against one.", "The values with spin–orbit coupling rest on a further run, with no atom moved. All the others leave it out.", "The hull is built from a list of measured and predicted phases of these elements, in the same method. Most of those were relaxed by a learned potential and then loosely by DFT, which in a few left the potential's cell as it was.", "In our tests the cohesive energies of 22 transition metals missed by 0.4 eV per atom on average, and a compound carries its elements' errors in proportion.", "The states at the Fermi level are averaged over about 0.1 eV.", "A label such as Sr1 counts that element's sites, in the structure's order.", "Our list of phases has no other structure of this formula, so none was compared.", "r²SCAN puts grey tin, the reference for Sn, about 0.1 eV per atom too far below white tin, the metal (against the real difference in Mehl et al., arXiv:2010.07168). So a metal's formation energy can be about 0.1 eV too high for each Sn atom, as our fit to measured intermetallics also finds, with a wide scatter. That changes its energy above the hull only where elemental Sn is a competing phase."], "structure": {"cell": {"a": 4.812, "c": 19.177}, "sites": [["Sr", "1a", 0, 0, 0], ["Sr", "2g", 0, 0, 0.255], ["Y", "1b", 0, 0, 0.5], ["Sn", "1c", 0.5, 0.5, 0], ["Sn", "1d", 0.5, 0.5, 0.5], ["Sn", "2h", 0.5, 0.5, 0.2506], ["Sn", "4i", 0, 0.5, 0.1267], ["Sn", "4i", 0, 0.5, 0.3808]], "relaxed_in": "r²SCAN", "before_relaxation": {"source": "a calculated one from the Alexandria database", "space_group": "P4/mmm", "cell": {"a": 4.818, "c": 19.376}, "sites": [["Sr", "1a", 0, 0, 0], ["Sr", "2g", 0, 0, 0.2544], ["Y", "1b", 0, 0, 0.5], ["Sn", "1c", 0.5, 0.5, 0], ["Sn", "1d", 0.5, 0.5, 0.5], ["Sn", "2h", 0.5, 0.5, 0.2527], ["Sn", "4i", 0, 0.5, 0.1264], ["Sn", "4i", 0, 0.5, 0.3804]]}}, "values": {"formation_energy_eV_per_atom": -0.382, "energy_above_hull_meV_per_atom": 78, "cohesive_energy_eV_per_atom": 3.42, "band_gap_eV": 0.0, "states_at_fermi_level_per_eV_per_atom": 0.4, "unenhanced_sommerfeld_coefficient_mJ_per_K2_per_mol_of_atoms": 0.95, "density_g_per_cm3": 6.64, "volume_Å3_per_atom": 27.75, "magnetic_order": "none", "formation_energy_with_spin_orbit_eV_per_atom": -0.381, "band_gap_with_spin_orbit_eV": 0.0, "states_at_fermi_level_with_spin_orbit_per_eV_per_atom": 0.4, "dimensions_of_bonding": 3, "is_polar": false, "nearest_neighbours_Å": {"Sn–Sn": 3.32, "Y–Sn": 3.32, "Sr–Sn": 3.4}, "neighbours": {"Sr1 and Sr2": "12 Sn at 3.40 to 3.44 Å [cuboctahedron]", "Y": "12 Sn (8 at 3.32 and 4 at 3.40 Å) [cuboctahedron]", "Sn1 and Sn3": "4 Sr at 3.40 Å and 8 Sn at 3.38 to 3.47 Å", "Sn2": "8 Sn at 3.32 Å and 4 Y at 3.40 Å", "Sn4": "8 Sn (2 at 3.38, 4 at 3.40 and 2 at 3.42 Å) and 4 Sr (2 at 3.42 and 2 at 3.44 Å)", "Sn5": "2 Y at 3.32 Å, 8 Sn (2 at 3.32, 4 at 3.40 and 2 at 3.47 Å) and 2 Sr at 3.41 Å [cuboctahedron]"}, "lowest_mixture_of_other_formulas": [{"formula": "SrSn2", "space_group": "P6_3mc", "share_of_atoms": 0.562, "formation_energy_eV_per_atom": -0.604, "structure_is_by_analogy": true}, {"formula": "Y2Sn5", "space_group": "Pmmn", "share_of_atoms": 0.219, "formation_energy_eV_per_atom": -0.549, "structure_is_by_analogy": true}, {"formula": "Sn", "share_of_atoms": 0.219}], "energy_above_that_mixture_meV_per_atom": 78}, "notes_on_the_results": {"notes": ["The formation energy is relative to fcc Sr (ferromagnetic in r²SCAN, unlike the real metal; the moments lower that metal by about 8 meV per Sr atom), hcp Y (ferromagnetic in r²SCAN, unlike the real metal; the moments lower that metal by about 40 meV per Y atom) and grey Sn.", "The relaxed crystal is itself among the listed phases, one from Alexandria.", "No moments survive from a start with parallel spins."]}, "run_times": {"relaxation_and_ground_state": ["The learned potential PET-MAD, first guess at the structure, which DFT may not use (16 atoms): 10 s on 4 vCPUs (Intel Xeon).", "r²SCAN single point, 3 runs (16 atoms): from 7 s (72 k-points, light settings) to 24 s (32 k-points, spin-polarised) on 4 vCPUs, summing to 42 s.", "r²SCAN single point (16 atoms, 484 k-points): 13 s on 16 vCPUs (AMD EPYC).", "r²SCAN relaxation (16 atoms, 98 k-points, 5 steps): 16 s on 16 vCPUs (AMD EPYC).", "r²SCAN single point with band energies (16 atoms, 98 k-points, bands at 75 k-points): 18 s on 16 vCPUs (AMD EPYC).", "r²SCAN single point with density of states (16 atoms, 36 k-points, 288-point k-mesh for the density of states): 11 s on 16 vCPUs (AMD EPYC).", "r²SCAN+SOC single point with density of states (16 atoms, 36 k-points, 288-point k-mesh for the density of states): 40 s on 16 vCPUs (AMD EPYC).", "Together these used 30 vCPU-minutes."]}}